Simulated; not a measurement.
{"formula": "MgCd2O3", "space_group": "Cc", "property": "Seebeck coefficient against doping and temperature", "of": {"carriers": "electrons"}, "method": {"name": "Boltzmann equation at a constant relaxation time, on HSE06's bands with spin–orbit coupling, as our own script fitted them to its levels and r²SCAN's", "program": "The DFT code and BoltzTraP2 26.3.1", "known_error": "In our only tests with gaps over 1 eV in r²SCAN, on three oxides and TiCoSb, whose gaps reach 2.2 eV, it fell short of all 14 measured coefficients, typically by a third."}, "notes": ["BoltzTraP2 interpolated the bands from 285 k-points that symmetry leaves distinct, and misses further points near the edges by about 1 meV.", "Each mass is that of one parabolic band with as many electrons and the same conductivity or Seebeck coefficient.", "The values without an axis are for grains of all orientations side by side. In so low a symmetry the axes are the conductivity's principal ones, which are found anew at each doping and temperature.", "While one sign of carrier conducts, the coefficient depends on how the relaxation time changes with energy, and not on its length. The second set of values has scattering in proportion to the density of states, which in doped crystals missed measurements by more, nearly always falling short, and sometimes had the wrong sign.", "The highest power factor is sought among the dopings of 10¹⁷ to 10²¹ per cm³ that give the coefficient the carriers' own sign, and leave the Fermi level within 0.5 eV of the gap.", "Doping only moves the Fermi level in the static crystal's bands, which is crude at 10²¹ per cm³. Phonon drag and polarons are left out, and whether the crystal can be so doped or so heated isn't calculated.", "The remaining notes are on the crystal's structure and ground state.", "The gap of an oxide of Zn, Cd, In or tetravalent Sn in r²SCAN is often half the real one."], "caution": "Some of these results are doubtful; see the notes after them.", "structure": {"cell": {"a": 5.968, "b": 10.457, "c": 5.924, "beta": 108.53}, "sites": [["Mg", "4a", 0, 0.0795, 0], ["Cd", "4a", 0.0026, 0.2433, 0.4986], ["Cd", "4a", 0.4964, 0.0841, 0.4985], ["O", "4a", 0.1088, 0.0676, 0.3522], ["O", "4a", 0.1174, 0.2349, 0.8893], ["O", "4a", 0.1526, 0.4147, 0.3887]], "relaxed_in": "r²SCAN", "starting_structure": "a calculated one from the Alexandria database"}, "values": {"net_doping_per_cm3": [1e+18, 1e+19, 1e+20, 1e+21], "seebeck_coefficient_microvolt_per_K": {"300 K": [-324, -144, -39, null], "600 K": [-414, -223, -76, null], "900 K": [-469, -275, -109, null]}, "seebeck_coefficient_with_scattering_by_density_of_states_microvolt_per_K": {"300 K": [-273, -106, -20, null], "600 K": [-363, -176, -43, null], "900 K": [-415, -223, -67, null]}, "seebeck_coefficient_by_axis_microvolt_per_K": {"best conducting": {"300 K": [-324, -144, -39, null], "600 K": [-414, -223, -76, null], "900 K": [-469, -274, -109, null]}, "second": {"300 K": [-324, -145, -39, null], "600 K": [-415, -224, -76, null], "900 K": [-469, -275, -110, null]}, "third": {"300 K": [-323, -144, -39, null], "600 K": [-414, -223, -76, null], "900 K": [-469, -275, -110, null]}}, "conductivity_over_relaxation_time_1e18_per_ohm_m_s": {"300 K": [0.1, 1.0, 8.9, null], "600 K": [0.099, 0.97, 8.8, null], "900 K": [0.094, 0.93, 8.6, null]}, "conductivity_over_relaxation_time_by_axis_1e18_per_ohm_m_s": {"best conducting": {"300 K": [0.1, 1.0, 9.0, null], "600 K": [0.1, 0.99, 8.9, null], "900 K": [0.096, 0.95, 8.7, null]}, "second": {"300 K": [0.1, 1.0, 8.9, null], "600 K": [0.099, 0.97, 8.8, null], "900 K": [0.095, 0.94, 8.6, null]}, "third": {"300 K": [0.1, 0.99, 8.8, null], "600 K": [0.097, 0.95, 8.6, null], "900 K": [0.093, 0.92, 8.4, null]}}, "fermi_level_above_the_conduction_band_bottom_eV": {"300 K": [-0.03, 0.05, 0.27, null], "600 K": [-0.12, 0.02, 0.26, null], "900 K": [-0.23, -0.04, 0.25, null]}, "conductivity_mass_in_electron_masses": {"300 K": [0.27, 0.28, 0.32, null], "600 K": [0.29, 0.29, 0.32, null], "900 K": [0.3, 0.3, 0.33, null]}, "seebeck_mass_in_electron_masses": {"300 K": [0.26, 0.27, 0.28, null], "600 K": [0.27, 0.27, 0.28, null], "900 K": [0.28, 0.28, 0.29, null]}, "highest_power_factor_over_relaxation_time_1e10_W_per_m_K2_s": {"300 K": 2.1, "600 K": 5.8, "900 K": 10}, "doping_at_that_power_factor_per_cm3": {"300 K": 1e+19, "600 K": 3e+19, "900 K": 7e+19}, "seebeck_coefficient_at_that_power_factor_microvolt_per_K": {"300 K": -134, "600 K": -134, "900 K": -134}, "gap_of_these_bands_eV": 2.01}, "ground_state": {"method": "r²SCAN", "program": "dft", "energy_above_hull_meV_per_atom": 108, "magnetic_order": "none"}, "notes_on_the_results": {"notes": ["The bands are r²SCAN's, corrected by a fit to HSE06's own levels at 40 k-points. Near the edges the fit misses a point that is left out of it by about 3 meV, on average.", "The bands have a gap of 2.01 eV, against a gap of 1.04 eV in r²SCAN with spin–orbit coupling.", "Within 0.3 eV of their bottom, the conduction bands have minima at Γ (one valley).", "A null Seebeck coefficient at one doping is where the Fermi level would lie over 0.5 eV beyond the gap, which wasn't calculated.", "The remaining notes are on the crystal's structure and ground state.", "Another structure of this formula, one from Alexandria in space group Cmc2_1, lies 23 meV per atom below the crystal."]}, "run_times": {"this_property": ["r²SCAN+SOC single point with band energies, 6 runs (12 atoms, 60 k-points): from 10 s (bands at 10 k-points) to 32 s (bands at 99 k-points) on 16 vCPUs (AMD EPYC), summing to 2.1 min.", "Gaussian-process model of a hybrid's correction to the bands, 3 runs: 2 s each on 4 vCPUs (Intel Xeon), summing to 6 s.", "HSE06+SOC single point with band energies, 2 runs (12 atoms, 3×3×3 k-mesh, light settings): 2.2 min (bands at 12 k-points) and 2.9 min (bands at 18 k-points) on 16 vCPUs (AMD EPYC).", "BoltzTraP2, band interpolation and Boltzmann transport (12 atoms, 18 bands, 285 irreducible k-points): 9 s on 4 vCPUs (Intel Xeon).", "BoltzTraP2, band interpolation and search for valleys (12 atoms, 18 bands, 285 irreducible k-points): 4 s on 4 vCPUs (Intel Xeon).", "Together these used 1.9 vCPU-hours."]}}